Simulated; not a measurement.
{"material": "amorphous SiO₂/largely crystalline HfO₂ with an oxide layer of 75% Be and 25% Ge", "family": "dipole layers between amorphous silica and largely crystalline hafnia", "design": {"dopant": "Be", "codopant": "Ge", "share": 25}, "added_cations_1e14_per_cm2": {"Be": 5.44, "Ge": 1.81}, "method": "Learned potentials made this structure. NEP89 quenched the two films, and PET-MAD relaxed them, and then, with every mass set to 25 u, melted the middle of the stack at 5000 K, held it at 3200 K for 4.5 ps, cooled it to 1400 K in 9 ps and then to 100 K, and relaxed it. r²SCAN at 500 eV (PAW, Γ point, dipole correction) then relaxed it for up to 12 steps, towards 0.12 eV/Å. Atoms tagged 0 stayed where the potentials put them, and those tagged 2 moved as one body. The undoped stacks' and crystalline oxides' values were calculated beforehand in the DFT code, with the same PAW files. A threshold shift is the vacuum step of a blank, which is the same stack with a layer of HfO₂, less this stack's.", "check_against_measurements": "This method missed its check: for six elements, differences between mean shifts were 0.32 V off, where 0.25 was allowed and predicting no change gives 0.44. That supports a large change's direction, and not its size. The other quantities are unchecked. No measured shift was compared for Be. No measured shift was compared for Ge.", "limits": "There is no silicon channel, gate metal or fixed charge, and the layer was put at the interface by hand. The potentials have no explicit long-range electrostatics. PET-MAD's energies favour large dipoles more than r²SCAN's do, so it probably exaggerates differences between layers. The slab's free faces can set its gap. The melt's height is fixed by an assumed volume for each oxide, which the added thickness mostly repeats.", "note": "This is one small glass. Its step scatters from glass to glass by 0.6 to 1.2 V, depending on the layer, so only the mean of many is a prediction. A state's shares are as the DFT code divides it among the atoms, and another division would give other shares.", "zero_of_the_shifts": "The blank only adds HfO₂ to HfO₂, which should shift nothing, yet its vacuum step lies 0.26 ± 0.05 V from that of the stack with no layer, for an unknown cause. So the zero of these shifts is unsure by about that much, and those from the blank were mostly more negative than the measured ones.", "threshold_shift_of_all_cells_V": {"mean": 0.095, "standard_error": 0.079, "cells": 124, "mean_from_the_stack_with_no_layer": 0.355}, "r2SCAN": {"vacuum_step_hafnia_less_silica_eV": -0.342, "slab_gap_eV": 3.182, "highest_filled_state_shares": {"Si": 0.0, "O": 0.96, "Hf": 0.04, "Be": 0.0, "Ge": 0.0}, "lowest_empty_state_shares": {"Si": 0.01, "O": 0.34, "Hf": 0.64, "Be": 0.01, "Ge": 0.0}, "threshold_shift_V": -1.275, "largest_force_left_eV_per_angstrom": 0.109, "dopants": {"Be": {"effective_coordination_number": 3.4, "oxygen_bond_angstrom": 1.602, "share_of_its_oxygens_on_Si": 0.17, "share_of_its_oxygens_on_Hf": 0.83}, "Ge": {"effective_coordination_number": 4.12, "oxygen_bond_angstrom": 1.777, "share_of_its_oxygens_on_Si": 0.22, "share_of_its_oxygens_on_Hf": 0.78}}, "Si_O_Si_bridges": 44, "oxygens_on_one_Si": 8, "O_O_bonds": 0}, "structure_from_the_learned_potentials": {"cell_angstrom": [10.5, 10.5, 28.0], "elements": "Si O Si O O O O O O Si O O O O Si Si O Si O Si O O O O Si O Si Si O O Si O O Si Si Si O O O Si O Si O O O Si Si Si Si O O O O O O O O O O O Si Si O O Si O O Si O O O O Hf O O O O O O O O O O O Hf Hf Hf O Hf O O O O O Hf Hf O O Hf O Hf O O O Hf O O O O Hf Hf O O Hf O O O O Hf Hf O O Hf Hf O O Hf O O Hf O O O Hf Hf O O O Hf O Hf O Hf O O O O O Be Ge Ge O O Be O O Be O Be Be Be O", "tags": "111010101100101011100001100001100000100110101101111001101110001000011100111121222112111212221112212122221211222122212111211211122111122112212222111111111111111111", "positions_angstrom": [[4.773, 9.808, 11.542], [0.0, 0.666, 10.236], [2.362, 8.397, 11.506], [9.895, 1.526, 6.182], [6.095, 2.864, 12.507], [2.95, 8.216, 5.46], [3.662, 8.883, 12.428], [3.954, 6.67, 8.885], [4.927, 2.021, 14.576], [10.362, 9.675, 10.892], [7.539, 0.433, 5.413], [5.524, 9.154, 5.385], [2.112, 6.851, 11.853], [8.316, 4.594, 7.825], [7.486, 9.356, 11.37], [4.426, 3.384, 8.708], [1.461, 4.303, 11.941], [7.237, 4.555, 8.982], [2.059, 2.29, 10.4], [0.412, 2.685, 6.725], [1.203, 8.597, 7.371], [1.874, 0.763, 8.349], [1.94, 2.366, 6.309], [7.476, 5.978, 9.729], [6.998, 6.217, 11.259], [10.326, 4.081, 6.16], [7.068, 9.426, 5.855], [8.041, 10.284, 8.455], [0.317, 2.795, 8.354], [5.08, 8.879, 10.2], [1.17, 5.7, 11.168], [9.375, 7.399, 7.405], [2.1, 6.208, 6.954], [9.219, 7.242, 5.788], [4.06, 9.236, 6.114], [2.875, 1.327, 7.159], [10.122, 6.06, 11.505], [3.12, 4.274, 8.379], [8.546, 5.795, 5.463], [6.292, 2.715, 14.115], [6.249, 10.003, 12.219], [1.636, 7.568, 6.181], [7.111, 7.793, 11.445], [5.764, 4.244, 8.354], [7.236, 3.472, 10.221], [5.924, 3.669, 11.181], [8.265, 1.59, 6.29], [4.027, 8.287, 9.121], [9.359, 5.963, 12.952], [4.589, 3.056, 10.337], [7.506, 10.093, 9.929], [0.289, 7.352, 5.255], [3.415, 0.221, 6.116], [7.792, 5.654, 12.575], [2.644, 8.631, 9.919], [9.588, 9.929, 8.119], [7.979, 8.368, 18.546], [4.071, 0.671, 11.248], [9.02, 9.58, 11.818], [7.849, 1.303, 7.869], [10.303, 8.498, 8.169], [2.657, 5.803, 8.429], [1.476, 5.792, 9.571], [7.112, 9.356, 7.487], [8.732, 4.411, 6.282], [4.313, 8.902, 7.666], [8.168, 8.371, 5.254], [1.006, 1.671, 9.388], [8.429, 9.878, 15.786], [10.393, 8.416, 9.807], [4.19, 2.051, 7.805], [7.878, 3.098, 5.789], [6.199, 7.015, 18.541], [0.825, 8.372, 18.749], [0.807, 5.897, 19.157], [9.456, 7.316, 13.784], [0.834, 4.32, 22.745], [5.863, 0.858, 16.937], [4.336, 4.32, 22.745], [0.836, 9.569, 22.746], [9.588, 1.91, 20.736], [4.362, 6.264, 19.097], [2.072, 4.471, 14.629], [7.836, 9.568, 22.745], [4.088, 0.669, 15.676], [10.363, 8.54, 15.126], [7.335, 9.952, 17.466], [4.337, 9.568, 22.746], [2.511, 6.979, 18.57], [6.087, 9.886, 20.926], [6.084, 1.913, 20.736], [9.587, 9.885, 20.925], [2.615, 0.212, 14.233], [4.328, 3.236, 18.224], [9.624, 7.117, 18.518], [2.585, 8.418, 22.316], [4.333, 7.128, 22.683], [9.838, 7.355, 16.605], [9.587, 3.169, 22.318], [9.572, 4.722, 17.745], [4.336, 5.753, 21.215], [7.838, 4.319, 22.746], [7.838, 7.127, 22.686], [4.338, 1.879, 22.693], [5.925, 5.98, 15.184], [2.586, 4.638, 20.927], [1.107, 0.614, 19.044], [6.858, 5.826, 17.002], [9.587, 4.633, 20.923], [6.086, 3.168, 22.319], [9.587, 8.418, 22.317], [7.719, 0.752, 18.971], [0.836, 7.127, 22.69], [4.338, 0.506, 21.22], [2.58, 7.164, 20.732], [3.007, 8.746, 17.63], [0.837, 1.878, 22.692], [4.327, 0.839, 19.208], [9.275, 1.099, 15.09], [5.896, 2.086, 18.61], [2.588, 1.916, 20.738], [1.932, 5.752, 17.047], [9.497, 2.74, 18.551], [2.586, 3.17, 22.32], [1.023, 3.327, 18.439], [7.666, 1.904, 14.343], [2.715, 2.158, 18.656], [6.088, 4.636, 20.928], [6.087, 7.161, 20.734], [2.756, 6.223, 15.191], [7.882, 5.927, 19.16], [9.5, 1.833, 16.872], [2.689, 0.981, 17.028], [7.838, 0.503, 21.218], [0.836, 5.755, 21.216], [7.53, 3.391, 18.388], [4.394, 6.769, 16.428], [7.836, 1.877, 22.688], [0.838, 0.506, 21.219], [9.871, 4.66, 13.776], [7.838, 5.752, 21.216], [9.59, 7.161, 20.734], [6.086, 8.418, 22.316], [2.587, 9.89, 20.929], [0.579, 9.924, 16.444], [4.382, 6.067, 14.037], [10.426, 10.322, 14.032], [5.724, 8.669, 17.471], [3.007, 9.176, 14.274], [1.5, 9.83, 17.877], [0.901, 3.823, 13.562], [4.278, 9.207, 15.277], [6.383, 4.165, 14.834], [0.741, 4.821, 17.906], [1.882, 7.985, 14.64], [5.647, 5.275, 11.348], [4.36, 8.423, 16.66], [0.545, 2.153, 13.946], [7.925, 4.867, 17.902], [3.428, 1.917, 10.817], [1.211, 0.697, 13.923], [1.128, 9.369, 11.864]]}, "structure_after_r2SCAN": {"cell_angstrom": [10.5, 10.5, 28.0], "elements": "Si O Si O O O O O O Si O O O O Si Si O Si O Si O O O O Si O Si Si O O Si O O Si Si Si O O O Si O Si O O O Si Si Si Si O O O O O O O O O O O Si Si O O Si O O Si O O O O Hf O O O O O O O O O O O Hf Hf Hf O Hf O O O O O Hf Hf O O Hf O Hf O O O Hf O O O O Hf Hf O O Hf O O O O Hf Hf O O Hf Hf O O Hf O O Hf O O O Hf Hf O O O Hf O Hf O Hf O O O O O Be Ge Ge O O Be O O Be O Be Be Be O", "tags": "111010101100101011100001100001100000100110101101111001101110001000011100111121222112111212221112212122221211222122212111211211122111122112212222111111111111111111", "positions_angstrom": [[4.842, 9.836, 11.502], [0.045, 0.671, 10.25], [2.448, 8.428, 11.526], [9.895, 1.526, 6.182], [6.21, 2.909, 12.534], [2.95, 8.216, 5.46], [3.763, 8.923, 12.407], [3.954, 6.67, 8.885], [5.209, 2.106, 14.673], [10.421, 9.678, 10.906], [7.539, 0.433, 5.413], [5.524, 9.154, 5.385], [2.236, 6.871, 11.85], [8.316, 4.594, 7.825], [7.55, 9.376, 11.385], [4.426, 3.384, 8.708], [1.567, 4.343, 11.92], [7.245, 4.558, 8.99], [2.104, 2.313, 10.368], [0.412, 2.685, 6.725], [1.203, 8.597, 7.371], [1.874, 0.763, 8.349], [1.94, 2.366, 6.309], [7.543, 5.96, 9.766], [7.098, 6.233, 11.307], [10.326, 4.081, 6.16], [7.068, 9.426, 5.855], [8.041, 10.284, 8.455], [0.317, 2.795, 8.354], [5.137, 8.894, 10.164], [1.254, 5.749, 11.178], [9.375, 7.399, 7.405], [2.1, 6.208, 6.954], [9.219, 7.242, 5.788], [4.06, 9.236, 6.114], [2.875, 1.327, 7.159], [10.226, 6.145, 11.55], [3.12, 4.274, 8.379], [8.546, 5.795, 5.463], [6.551, 2.778, 14.129], [6.305, 10.034, 12.207], [1.636, 7.568, 6.181], [7.16, 7.818, 11.438], [5.764, 4.244, 8.354], [7.254, 3.455, 10.205], [5.974, 3.678, 11.199], [8.265, 1.59, 6.29], [4.055, 8.288, 9.124], [9.505, 6.048, 13.018], [4.614, 3.093, 10.352], [7.551, 10.106, 9.94], [0.289, 7.352, 5.255], [3.415, 0.221, 6.116], [7.919, 5.764, 12.651], [2.691, 8.662, 9.928], [9.588, 9.929, 8.119], [8.426, 8.5, 18.598], [4.137, 0.694, 11.189], [9.082, 9.597, 11.841], [7.849, 1.303, 7.869], [10.303, 8.498, 8.169], [2.657, 5.803, 8.429], [1.489, 5.826, 9.57], [7.112, 9.356, 7.487], [8.732, 4.411, 6.282], [4.313, 8.902, 7.666], [8.168, 8.371, 5.254], [1.025, 1.681, 9.392], [8.828, 9.987, 15.811], [10.416, 8.43, 9.804], [4.19, 2.051, 7.805], [7.878, 3.098, 5.789], [6.675, 7.144, 18.58], [1.295, 8.486, 18.762], [1.28, 6.023, 19.195], [9.675, 7.375, 13.876], [1.319, 4.49, 22.783], [6.295, 0.95, 16.974], [4.821, 4.49, 22.783], [1.32, 9.739, 22.784], [10.072, 2.081, 20.774], [4.841, 6.41, 19.138], [2.248, 4.681, 14.595], [8.32, 9.738, 22.783], [4.495, 0.69, 15.76], [10.671, 8.665, 15.172], [7.775, 10.064, 17.512], [4.822, 9.738, 22.783], [2.985, 7.099, 18.6], [6.571, 10.056, 20.964], [6.569, 2.083, 20.774], [10.072, 10.055, 20.963], [2.944, 0.301, 14.324], [4.779, 3.343, 18.182], [10.091, 7.236, 18.573], [3.07, 8.588, 22.354], [4.817, 7.298, 22.721], [10.216, 7.488, 16.654], [10.072, 3.339, 22.356], [10.03, 4.848, 17.781], [4.821, 5.923, 21.253], [8.323, 4.489, 22.784], [8.323, 7.297, 22.724], [4.822, 2.049, 22.73], [6.288, 6.032, 15.235], [3.07, 4.808, 20.965], [1.565, 0.731, 19.08], [7.279, 5.921, 17.032], [10.072, 4.803, 20.961], [6.571, 3.338, 22.357], [10.072, 8.588, 22.355], [8.188, 0.896, 18.987], [1.321, 7.297, 22.728], [4.822, 0.676, 21.258], [3.065, 7.334, 20.77], [3.481, 8.864, 17.669], [1.322, 2.048, 22.729], [4.799, 0.99, 19.241], [9.578, 1.242, 15.064], [6.356, 2.222, 18.632], [3.073, 2.086, 20.775], [2.359, 5.858, 17.086], [9.943, 2.856, 18.549], [3.071, 3.34, 22.358], [1.476, 3.438, 18.45], [7.928, 1.949, 14.267], [3.173, 2.286, 18.694], [6.572, 4.806, 20.965], [6.572, 7.332, 20.772], [3.103, 6.329, 15.225], [8.349, 6.059, 19.186], [9.879, 1.984, 16.832], [3.105, 1.046, 17.095], [8.322, 0.673, 21.256], [1.32, 5.925, 21.254], [7.985, 3.529, 18.422], [4.772, 6.85, 16.458], [8.321, 2.047, 22.726], [1.322, 0.676, 21.257], [10.01, 4.701, 13.782], [8.323, 5.923, 21.254], [10.074, 7.331, 20.772], [6.571, 8.588, 22.354], [3.072, 10.06, 20.966], [1.003, 9.99, 16.466], [4.734, 6.086, 14.086], [10.748, 10.445, 14.059], [6.185, 8.749, 17.435], [3.292, 9.267, 14.367], [1.959, 9.956, 17.888], [1.087, 3.945, 13.587], [4.64, 9.242, 15.273], [6.721, 4.206, 14.878], [1.193, 4.942, 17.958], [2.204, 8.069, 14.672], [5.75, 5.288, 11.393], [4.791, 8.478, 16.672], [0.844, 2.266, 14.004], [8.383, 4.997, 17.938], [3.467, 1.944, 10.815], [1.543, 0.808, 14.026], [1.185, 9.357, 11.867]]}, "run_times": ["melt and quench of 2 cells with the learned potential PET-MAD, 64 runs (162 atoms): 2,275 to 5,627 s each on 4 vCPUs (AMD EPYC, Intel Xeon).", "r²SCAN relaxation, 128 runs (162 atoms): 109 to 960 s each on 16 vCPUs (AMD EPYC, Intel Xeon).", "HSE06 single point, 4 runs (162 atoms): 334 to 816 s each on 16 vCPUs (AMD EPYC, Intel Xeon)."]}